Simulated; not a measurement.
{"fragment": "H2", "formula": "H2", "covered_by": "H*, 14 in the cell, or 13.9 a nm²", "face": "Rh(111)", "about": "Part of a network of reactions for the thermal atomic layer deposition of Rh on itself. The slab was cut from the crystal at rev-vdW-DF2's lattice (a = 3.811 Å), and is 6.6 Å thick, with its lowest 50% of atoms held. In rev-vdW-DF2's tests of this slab with Cl, CO and an adatom, a finer k-mesh than the energies' moved an energy of adsorption by up to 0.01 eV (0.6%), a wider cell (where the site was the same) by 0.04 eV (2.1%), and more held layers by 0.06 eV (3.0%), where the percentages are of those energies' mean size. The clean slab has no moment in rev-vdW-DF2, but r²SCAN+rVV10 has a magnetic state that is 3 meV an atom lower, which isn't used.", "method": "Plane-wave PAW DFT in our DFT code. rev-vdW-DF2 made the structures and vibrations, from starts that learned potentials proposed, and r²SCAN+rVV10, optB88-vdW and RPBE are single points on those structures. optB88-vdW is close kin to rev-vdW-DF2, so their agreement shows little. RPBE has no dispersion, so it binds large fragments too weakly, to the slab and to each other. A star marks what is adsorbed. Energies are electronic, with no zero-point energy unless they say so. PET-MAD ran with D3 dispersion. The slab is Rh64, with its lowest 32 atoms held, in a cell of 1.01 nm² by 22.5 Å, with a dipole correction. Its k-mesh is 2×2 shifted for structures and 3×3 shifted for energies, which are extrapolated from a Gaussian smearing of 0.2 eV. Each energy had a search for lower electronic states. rev-vdW-DF2's also tested for a magnet, and the other methods have spin only where it found one. In a bond or a structure the slab's atoms are marked (s) and the layer's (l), and z is from the slab's highest atom under the layer alone. Atoms count as bonded within 1.22 times the sum of their covalent radii plus 0.1 Å, and hollows of different stacking aren't told apart. Wavenumbers are with the slab held still, so by the reduced mass the stretch of a bond to one of its atoms is too low, by up to about half where that atom is much the lighter. The layer is held still too, so the stretch of a heavy atom's bond to one of its light atoms can be several times too low. The layer's copies are spectators, and whatever the equation names is added to them. Every structure has that same count, which stay whole on the slab but are arranged anew, and its energy is taken against the layer alone, as its own search arranged it, which needn't be the lowest way. What is added can squeeze the spectators into the rest of a small cell, which can cost more than on a wide face at this coverage. Only a metal atom that is added, bare or in a complex, may bond to spectators, and not if one of its ligands is their like. Any other bond to one counts as another species, and so as another step. Whether such a layer would form, or last at a process's temperature, isn't tested here.", "the_layer_alone_in_rev-vdW-DF2": {"copies_by_their_bonds": {"H to 3 Rh": 14}}, "known_errors": ["Against 9 binding energies of H, O and small molecules on Ru, Rh and Ir, derived from measurements, the mean absolute error was 0.33 eV (29% of the mean size) in rev-vdW-DF2, 0.49 (43%) in r²SCAN+rVV10, 0.33 (29%) in optB88-vdW and 0.29 (25%) in RPBE. In rev-vdW-DF2, all of them were too strong. RPBE's error is mostly that of NH₃ and two alkanes, which it binds too weakly or not at all. In rev-vdW-DF2, 7 differences between them of over 0.2 eV (0.61 on average) were 25% off, and 100% had the right sign. So rev-vdW-DF2 missed our pass mark (0.2 eV and 25%, with differences under 50% off and 85% right in sign). Trends between faces are barely tested. No measured case had a halogen, a precursor or a large ligand, or was on Mo or a compound.", "That check is of clean faces. Among spectators only two values were checked, water's binding among O on Ru and CO's barrier to burning among O on Rh (with 0.44 of a layer, against the measured 0.5), and the mean absolute error was 0.18 eV (20% of the mean size) in rev-vdW-DF2, 0.33 (37%) in r²SCAN+rVV10, 0.18 (21%) in optB88-vdW and 0.27 (30%) in RPBE. These are too few for a pass.", "A lower arrangement may exist. A fragment that is no step's reactant has seldom had such a start.", "Of 161 random states and tops on covered faces, a search twice as long from another seed found one lower by over 0.1 eV for 29 (18%), by 1.12 eV at most, and only a higher one for 25. It found one for 1 of the 2 that had none.", "In 14 random cases with no spin in the narrower cells, VASP's r²SCAN+rVV10 gave the saddles' heights over their two ends within 0.008 eV of this program's on average (1.0% of their mean size), and 0.04 eV at worst."], "search": "The learned potential PET-MAD relaxed 56 starts, and then 32 changes to the lowest. The starts brought the free molecule down onto the layer or into a hole in it, or took its poses from the clean face, so a lower form may lie behind a barrier. Some were set aside, as it broke up (1 start); it left the surface (1 start). Another learned potential relaxed the lowest again. DFT relaxed 6 of the proposed structures.", "reaction": "H2(g) → H2*", "its_energy_eV": {"covered": {"rev-vdW-DF2": -0.19, "r²SCAN+rVV10": -0.38, "optB88-vdW": -0.1, "RPBE": 0.08, "range": "0.46 eV, 245% of their mean size (0.28 eV without RPBE)", "signs": "differ, but only by RPBE's"}, "clean": {"rev-vdW-DF2": -0.47, "r²SCAN+rVV10": -0.65, "optB88-vdW": -0.39, "RPBE": -0.22}}, "rise_from_the_clean_face_eV": {"rev-vdW-DF2": 0.27, "r²SCAN+rVV10": 0.27, "optB88-vdW": 0.28, "RPBE": 0.3, "range": "0.03 eV, 11% of their mean size (0.01 eV without RPBE)", "signs": "agree"}, "entrance": "PET-MAD pressed the molecule through the layer onto the slab and lifted it off in several ways, and DFT relaxed only the highest point of the lowest one or two, with the height of its centre held and springs that keep its bonds from stretching far, which can raise it. A point whose layer then moved by over 0.8 Å is passed over, so the easiest way in may be lower. It lay 1.9 Å from the slab, and at -0.04 eV against the free molecule in rev-vdW-DF2. So no clear barrier over the gas was seen, but the potential may hide one further in.", "in_rev-vdW-DF2": {"bonded": "H to 1 Rh (×2)", "bonded_on_the_clean_face": "H to 1 Rh (×2)", "bonds_to_the_slab_Å": {"H1–Rh(s)": [1.67], "H2–Rh(s)": [1.67]}, "own_bonds_Å": {"H1–H2": 0.96}, "bader_charge_e": 0.03, "bader_charges_e": {"H1": 0.02, "H2": 0.02}, "work_function_eV": {"the_layer_alone": 5.43, "with_it": 5.22}, "wavenumbers_cm-1": "114 357 377 641 1772 2137", "to_the_nearest_spectators_Å": ["H2–H(l) 2.24", "H1–H(l) 2.76", "H1–H(l) 3.04"], "structure_Å": "H1 0.00 0.00 1.62; H2 0.51 0.82 1.65; Rh(s) 0.64 0.23 0.09; H(l) 2.09 -0.60 0.94; H(l) -2.01 1.76 0.94; H(l) 0.68 -2.89 0.96"}, "doubts": ["Some of these results are doubtful; see the notes after them."], "notes_on_the_results": {"doubts": ["On PET-MAD 30 of 40 starts of H2* on the clean face broke up, so it may split as it lands. Its state is only the lowest that stayed whole."]}, "run_times": ["a search for a fragment's layers with the learned potential PET-MAD (88 atoms): 686 s on 16 vCPUs (AMD EPYC).", "anneals by molecular dynamics, and relaxations with a learned potential, and not DFT (78 atoms): 81 s on one shared H100.", "relaxations with a learned potential, and not DFT, 2 runs (78 to 80 atoms): 1 s each on one shared H100.", "rev-vdW-DF2 relaxation of a slab in our DFT code, 10 runs (78 to 80 atoms): 23 to 181 s each on 16 vCPUs (AMD EPYC, Intel Xeon).", "rev-vdW-DF2 single point on a slab in our DFT code, with a search for lower electronic states, 4 runs (78 to 80 atoms): 16 to 248 s each on 16 vCPUs (AMD EPYC).", "a search for a fragment's poses with the learned potential PET-MAD (66 atoms): 152 s on 16 vCPUs (AMD EPYC).", "a search for a fragment's poses among spectators with the learned potential PET-MAD, 2 runs (80 atoms): 217 to 420 s each on 16 vCPUs (AMD EPYC, Intel Xeon).", "r²SCAN+rVV10 single point on a slab in our DFT code, with a search for lower electronic states, 3 runs (78 to 80 atoms): 86 to 106 s each on 16 vCPUs (AMD EPYC).", "optB88-vdW single point on a slab in our DFT code, with a search for lower electronic states, 3 runs (78 to 80 atoms): 34 to 42 s each on 16 vCPUs (AMD EPYC).", "RPBE single point on a slab in our DFT code, with a search for lower electronic states, 3 runs (78 to 80 atoms): 25 to 27 s each on 16 vCPUs (AMD EPYC).", "rev-vdW-DF2 force constants of an adsorbate by finite differences in our DFT code (80 atoms): 109 s on 16 vCPUs (AMD EPYC).", "rev-vdW-DF2 relaxation with a molecule's height held in our DFT code, with the learned potential PET-MAD choosing the steps, 2 runs (80 atoms): 71 to 74 s each on 16 vCPUs (AMD EPYC)."]}